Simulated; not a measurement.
{"fragment": "HCN", "formula": "CHN", "covered_by": "C*, 4 in the cell, or 3.9 a nm²", "face": "Ir(111)", "about": "Part of a network of reactions for the thermal atomic layer deposition of Ir on itself. The slab was cut from the crystal at rev-vdW-DF2's lattice (a = 3.859 Å), and is 11.1 Å thick, with its lowest 67% of atoms held. In rev-vdW-DF2's tests of this slab with Cl, CO and an adatom, a finer k-mesh than the energies' moved an energy of adsorption by up to 0.02 eV (1.0%), a wider cell (where the site was the same) by 0.05 eV (2.3%), and more held layers by 0.06 eV (2.9%), where the percentages are of those energies' mean size.", "method": "Plane-wave PAW DFT in our DFT code. rev-vdW-DF2 made the structures and vibrations, from starts that learned potentials proposed, and r²SCAN+rVV10, optB88-vdW and RPBE are single points on those structures. optB88-vdW is close kin to rev-vdW-DF2, so their agreement shows little. RPBE has no dispersion, so it binds large fragments too weakly, to the slab and to each other. A star marks what is adsorbed. Energies are electronic, with no zero-point energy unless they say so. PET-MAD ran with D3 dispersion. The slab is Ir96, with its lowest 64 atoms held, in a cell of 1.03 nm² by 27.5 Å, with a dipole correction. Its k-mesh is 2×2 shifted for structures and 3×3 shifted for energies, which are extrapolated from a Gaussian smearing of 0.2 eV. Each energy had a search for lower electronic states. rev-vdW-DF2's also tested for a magnet, and the other methods have spin only where it found one. In a bond or a structure the slab's atoms are marked (s) and the layer's (l), and z is from the slab's highest atom under the layer alone. Atoms count as bonded within 1.22 times the sum of their covalent radii plus 0.1 Å, and hollows of different stacking aren't told apart. Wavenumbers are with the slab held still, so by the reduced mass the stretch of a bond to one of its atoms is too low, by up to about half where that atom is much the lighter. The layer is held still too, so the stretch of a heavy atom's bond to one of its light atoms can be several times too low. The layer's copies are spectators, and whatever the equation names is added to them. Every structure has that same count, which stay whole on the slab but are arranged anew, and its energy is taken against the layer alone, as its own search arranged it, which needn't be the lowest way. What is added can squeeze the spectators into the rest of a small cell, which can cost more than on a wide face at this coverage. Only a metal atom that is added, bare or in a complex, may bond to spectators, and not if one of its ligands is their like. Any other bond to one counts as another species, and so as another step. Whether such a layer would form, or last at a process's temperature, isn't tested here.", "the_layer_alone_in_rev-vdW-DF2": {"copies_by_their_bonds": {"C to 3 Ir": 4}}, "known_errors": ["Against 9 binding energies of H, O and small molecules on Ru, Rh and Ir, derived from measurements, the mean absolute error was 0.33 eV (29% of the mean size) in rev-vdW-DF2, 0.49 (43%) in r²SCAN+rVV10, 0.33 (29%) in optB88-vdW and 0.29 (25%) in RPBE. In rev-vdW-DF2, all of them were too strong. RPBE's error is mostly that of NH₃ and two alkanes, which it binds too weakly or not at all. In rev-vdW-DF2, 7 differences between them of over 0.2 eV (0.61 on average) were 25% off, and 100% had the right sign. So rev-vdW-DF2 missed our pass mark (0.2 eV and 25%, with differences under 50% off and 85% right in sign). Trends between faces are barely tested. No measured case had a halogen, a precursor or a large ligand, or was on Mo or a compound.", "That check is of clean faces. Among spectators only two values were checked, water's binding among O on Ru and CO's barrier to burning among O on Rh (with 0.44 of a layer, against the measured 0.5), and the mean absolute error was 0.18 eV (20% of the mean size) in rev-vdW-DF2, 0.33 (37%) in r²SCAN+rVV10, 0.18 (21%) in optB88-vdW and 0.27 (30%) in RPBE. These are too few for a pass.", "A lower arrangement may exist. A fragment that is no step's reactant has seldom had such a start.", "Of 161 random states and tops on covered faces, a search twice as long from another seed found one lower by over 0.1 eV for 29 (18%), by 1.12 eV at most, and only a higher one for 25. It found one for 1 of the 2 that had none.", "In 14 random cases with no spin in the narrower cells, VASP's r²SCAN+rVV10 gave the saddles' heights over their two ends within 0.008 eV of this program's on average (1.0% of their mean size), and 0.04 eV at worst."], "search": "The learned potential PET-MAD relaxed 56 starts, and then 32 changes to the lowest. Another learned potential relaxed the lowest again. DFT relaxed 5 of the proposed structures.", "reaction": "HCN(g) → HCN*", "its_energy_eV": {"covered": {"rev-vdW-DF2": -1.03, "r²SCAN+rVV10": -1.19, "optB88-vdW": -1.01, "RPBE": -0.44, "range": "0.75 eV, 82% of their mean size (0.18 eV without RPBE)", "signs": "agree"}, "clean": {"rev-vdW-DF2": -1.42, "r²SCAN+rVV10": -1.67, "optB88-vdW": -1.27, "RPBE": -0.67}}, "rise_from_the_clean_face_eV": {"rev-vdW-DF2": 0.38, "r²SCAN+rVV10": 0.48, "optB88-vdW": 0.26, "RPBE": 0.23, "range": "0.25 eV, 74% of their mean size (0.22 eV without RPBE)", "signs": "agree"}, "in_rev-vdW-DF2": {"bonded": "N to 1 Ir", "bonded_on_the_clean_face": "C to 2 Ir; N to 2 Ir", "bonds_to_the_slab_Å": {"N3–Ir(s)": [1.95]}, "own_bonds_Å": {"C1–H2": 1.07, "C1–N3": 1.16}, "bader_charge_e": -0.01, "bader_charges_e": {"C1": 0.92, "H2": 0.24, "N3": -1.17}, "work_function_eV": {"the_layer_alone": 5.92, "with_it": 4.73}, "wavenumbers_cm-1": "81 82 326 327 374 559 564 2107 3368", "to_the_nearest_spectators_Å": ["N3–C(l) 3.29", "N3–C(l) 3.30", "N3–C(l) 4.28"], "structure_Å": "C1 0.00 0.00 3.18; H2 -0.02 0.01 4.25; N3 0.03 -0.01 2.02; Ir(s) 0.06 -0.03 0.07; C(l) -2.70 -1.59 1.05; C(l) 0.03 3.14 1.05; C(l) 4.13 0.77 1.06"}, "run_times": ["a search for a fragment's layers with the learned potential PET-MAD (116 atoms): 1,825 s on 16 vCPUs (AMD EPYC).", "anneals by molecular dynamics, and relaxations with a learned potential, and not DFT (100 atoms): 67 s on one shared H100.", "relaxations with a learned potential, and not DFT, 2 runs (100 to 103 atoms): 1 s each on one shared H100.", "rev-vdW-DF2 relaxation of a slab in our DFT code, 10 runs (100 to 103 atoms): 61 to 211 s each on 16 vCPUs (AMD EPYC, Intel Xeon).", "rev-vdW-DF2 single point on a slab in our DFT code, with a search for lower electronic states, 3 runs (100 to 103 atoms): 84 to 910 s each on 16 vCPUs (AMD EPYC, Intel Xeon).", "a search for a fragment's poses with the learned potential PET-MAD (99 atoms): 209 s on 16 vCPUs (AMD EPYC).", "a search for a fragment's poses among spectators with the learned potential PET-MAD (103 atoms): 387 s on 16 vCPUs (Intel Xeon).", "r²SCAN+rVV10 single point on a slab in our DFT code, with a search for lower electronic states, 2 runs (100 to 103 atoms): 222 to 289 s each on 16 vCPUs (AMD EPYC, Intel Xeon).", "optB88-vdW single point on a slab in our DFT code, with a search for lower electronic states, 2 runs (100 to 103 atoms): 59 to 76 s each on 16 vCPUs (AMD EPYC).", "RPBE single point on a slab in our DFT code, with a search for lower electronic states, 2 runs (100 to 103 atoms): 48 to 78 s each on 16 vCPUs (AMD EPYC, Intel Xeon).", "rev-vdW-DF2 force constants of an adsorbate by finite differences in our DFT code (103 atoms): 944 s on 16 vCPUs (Intel Xeon)."]}